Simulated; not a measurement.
{"formula": "Ni7GaB2", "space_group": "I4/mmm", "property": "orbital make-up of the electronic states", "method": {"name": "r²SCAN, with Löwdin's projections of the states", "program": "our DFT code", "known_error": "In our tests on 61 crystals, our DFT code and VASP agreed within 0.05 eV on a centre and 1 point on a share nine times in ten, but another choice of orbitals often changes a share by 10 to 60% of itself, and typically moves a centre by 0.1 eV, or by 0.3 for an early metal's d and 0.7 for a metal's p."}, "notes": ["Our DFT code projects the states on free atoms' orbitals, made orthogonal by Löwdin's method, and our own script averages over energy, so counts and shares are approximate.", "A shell's centre is the mean energy of the middle 80% of its filled states, over all its element's atoms, and its marks are the means around their 10% and 90% points. Its count includes its share of the bonds, so a formally empty shell has one too.", "Energies are from the Fermi level, and states are counted down to −12 eV, or −17 for Ga 4s, Ga 4p and B 2p. A shell may have gaps between its marks, so its centre is a mean and needn't be a level. Weight in a distant band can pull a mark far out, and the centre too.", "Densities of states are of both spins, and are converged to about 5%, except beside narrow peaks and in dips. Those at the Fermi level are averaged over about 0.1 eV, so beside a steep edge they take in its tail.", "The rest of the states lies in shells that aren't named, such as most elements' outer s, or in no orbital, as between the atoms. Most metals' empty p shells aren't projected on, so their neighbours' counts and shares take in part of that weight."], "caution": "The crystal's structure or ground state is in some doubt; see the notes after the results.", "values": {"filled_shells": {"Ni 3d": {"electrons_per_atom": 8.8, "centre_eV": -2.03, "lower_mark_eV": -4.2, "upper_mark_eV": -0.6}, "Ga 4s": {"electrons_per_atom": 1.3, "centre_eV": -7.7, "lower_mark_eV": -9.9, "upper_mark_eV": -3.1}, "Ga 4p": {"electrons_per_atom": 2.5, "centre_eV": -4.25, "lower_mark_eV": -7.5, "upper_mark_eV": -1.9}, "B 2p": {"electrons_per_atom": 2.8, "centre_eV": -4.38, "lower_mark_eV": -6.2, "upper_mark_eV": -1.6}}, "states_at_the_fermi_level_per_eV_per_atom": 0.56, "mean_states_per_eV_per_atom_in_ranges_from_the_fermi_level": {"−1.5 to 0 eV": 1.76, "−0.3 to 0 eV": 0.74, "0 to 0.3 eV": 0.38, "0 to 1.5 eV": 0.35}, "shares_at_the_fermi_level_percent": {"Ni 3d": 85, "B 2p": 5, "Ga 4p": 3, "Ga 4s": 2, "the rest": 6}, "states_at_the_fermi_level_per_eV_per_atom_of_its_element": {"Ni 3d": 0.68, "Ga 4s": 0.1, "Ga 4p": 0.14, "B 2p": 0.13}}, "structure": {"cell": {"a": 3.436, "c": 16.918}, "sites": [["Ni", "2a", 0, 0, 0], ["Ni", "4d", 0, 0.5, 0.25], ["Ni", "8g", 0, 0.5, 0.1093], ["Ga", "2b", 0, 0, 0.5], ["B", "4e", 0, 0, 0.1787]], "relaxed_in": "r²SCAN", "starting_structure": "a calculated one from the Alexandria database"}, "ground_state": {"method": "r²SCAN", "program": "our DFT code", "energy_above_hull_meV_per_atom": 62, "magnetic_order": "ferromagnetic", "kind_of_order_is_decided_in_this_method": false}, "notes_on_the_results": {"notes": ["Within 1.5 eV of the Fermi level the density of states, per eV and atom and averaged over about 0.1 eV, is highest (2.56) at −0.90 eV. It stays above half of that from −1.78 to −0.53 eV, which reaches beyond those 1.5 eV. Within 1.5 eV of the Fermi level it is lowest (0.23) at +0.50 eV.", "The remaining notes are on the crystal's structure and ground state.", "The magnetic order is undecided, since the lowest states are too close to rank with confidence. DFT often gives a metal weak moments that the real one lacks, so this one's may not be real."]}, "run_times": {"this_property": ["Our DFT code, r²SCAN single point with density of states (10 atoms, 11×11×11 k-mesh, 20×20×20 k-mesh for the density of states, spin-polarised): 1.8 min on 16 vCPUs (AMD EPYC)."]}}